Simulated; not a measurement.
{"property": "core-level binding energies and their shifts (XPS)", "surface": "Si₀.₅Ge₀.₅(100), with OH on each dimer's Si and H on its Ge, on alternate sides of the row", "species": "SF6 (sulfur hexafluoride), after a reaction on the surface. It is split into F4S (with no bond to the surface) and 2 × F (bonded to the surface's Si). Within the adsorbate 2 S–F bonds opened. Within the slab 1 Si–Si bond opened.", "structure_from": "r²SCAN+rVV10 in our DFT code relaxed it, after a search with a learned potential. That search was for the whole adsorbate and met this product on the way, so other products may lie lower, and the barrier to it wasn't calculated. In that functional it lies at -3.32 eV from the clean slab and the free adsorbate.", "series": ["Core levels of the products of the adsorption of fluorinating gases on Si₀.₅Ge₀.₅(100), with OH on each dimer's Si and H on its Ge, on alternate sides of the row, changing the gas", "Core levels of the products of the adsorption of the compounds MF6 on Si₀.₅Ge₀.₅(100), with OH on each dimer's Si and H on its Ge, on alternate sides of the row, changing the central atom M", "Core levels of the products of the adsorption of SF6 on Si₀.₅Ge₀.₅(100), changing how the surface is ended"], "slab": "The slab was cut from the bulk crystal, with 7 atomic layers and an H-capped back. The lowest 2 layers and their H are held. The best arrangements from annealing with the learned potential PET-MAD-S were at most 0.01 eV lower in DFT. Here its cell has 28 Si, 28 Ge, 24 H, 4 O, S and 6 F in all, on 1.22 nm², which makes 0.82 of the added species per nm². The alloy is one random arrangement, with each layer half Ge and every dimer Si–Ge, whereas Ge gathers at a real face.", "definition": "A binding energy is the energy that takes one electron out of that atom's core shell, with the other electrons relaxed and the nuclei held, as in the main line of an X-ray photoelectron spectrum (XPS). It counts from the clean face's vacuum level, with the substrate's own lines held where they are on the clean face, as spectra are aligned in practice. A measured spectrum counts from the sample's Fermi level, and so lies several eV lower, so it's the distances between the lines here, the substrate's included, that compare with one. A shift is this line less the other, so that a positive one is a higher binding energy. Its initial-state part is the change in the depth of the shell's Kohn–Sham level without a hole, and its final-state part is the rest, which is negative where the hole is better screened. Satellites, multiplets and vibrations are left out.", "method": "Plane-wave PAW DFT in VASP 6.6.1, in r²SCAN, HSE06 and PBEsol, all on that one structure, with a cutoff of 450 eV, real-space projectors, Gaussian smearing of 0.05 eV, a shifted 2×2 mesh, and the Coulomb kernel cut off across the vacuum. The PAW files are Si_GW, Ge_d, H, O, S_GW and F. Each energy is the difference of two self-consistent total energies, with and without the hole (ΔSCF). The hole is spherical and has no spin, and the rest of the core is frozen. The runs have no spin. The electron leaves the slab. Our own classical correction turns the thin slab, with a hole in every cell, into a thick solid with one hole. It treats the hole as a charge in a layered dielectric (after Komsa and Pasquarello, Phys. Rev. Lett. 110, 095505, 2013), whose permittivity is the slab's own answer to a field in r²SCAN. With a hole the bands' fillings are held, with few or no empty bands, so VASP's warnings of too few bands and of their order are expected. The energy is minimised until a step gains under 3 meV, or for at most 16 steps (twice, if those still gain over 30), in PBEsol from the ground state's orbitals, and then in each other functional from the last one's. That aims at the state which grows out of the ground state, though where the hole pulls an empty level down, electrons can drift into it. Ge's 3d shell is in the valence, so a hole in its 3p shell stands in for one in 3d. HSE06 took one point of that mesh, plus r²SCAN's change from there to the whole mesh. Charges are Bader's, from critic2, and count the hole's own. They're only a rough guide to a shift, since a hole makes its atom's basin swell, and the border between two atoms of one element moves easily. So a species' gain of Bader electrons overstates what the hole draws from the slab, most of all where its atom is bonded to the surface. A bond here is a distance within about 0.4 Å of the sum of two covalent radii.", "scale": "The calculation gives only differences, so each functional is made to match one measured line of each element, which no shift depends on: F 1s at 694.31 eV in HF gas (as given by Beach, 1985); S 2p3/2 at 170.2 eV in H2S gas (as given by Jolly, 1980); Si 2p3/2 at 107.1 eV in SiH4 gas (our estimate from the 107.3 eV that Ozaki et al., 2016 give for Si 2p, which we take for the doublet's centre); Ge 3d5/2 at 36.85 eV in GeH4 gas (our estimate from the unresolved doublet's 36.9 eV in Perry and Jolly, 1973, on a later calibration).", "known_errors": "Our lab check was on bare and ended faces of Si, Ge, diamond and SiC, small organic molecules on Si and Ge, and bare III–V faces. r²SCAN missed 31 measured shifts between two lines of one element in one sample by 0.12 eV on average, or 25% of their mean size (HSE06 by 0.12 eV and PBEsol by 0.14 eV), and by 0.6 at most, and had the right sign in 24 of the 25 of 0.2 eV or more. It missed 6 distances between lines of unlike elements by 0.17 eV on average, or 0.06% (HSE06 by 0.16 eV and PBEsol by 0.24 eV), and by 0.3 at most. In a change of those from one species or surface to another it missed by 0.23 eV, or 25% of the changes' mean size. That met our own marks. It had no case like this one, with such a species on this sort of substrate, so these values' errors may be larger. On the molecules by which we chose the PAW files, r²SCAN's shifts differed on average from those of all-electron PySCF, whose whole core relaxes, by 0.03 eV for F (3%; 8 molecules; 0.01 eV in the final-state part alone), 0.29 eV for S (6%; 6 molecules; 0.05 eV in the final-state part alone), 0.18 eV for Si (7%; 6 molecules; 0.11 eV in the final-state part alone) and 0.04 eV for Ge (1%; 5 molecules; 0.10 eV in the final-state part alone). In tests on a few insulators and semiconductors, a line moved by 0.03 eV on average and 0.16 at most with the holes twice as far apart, at the same coverage (21 holes, in PBEsol); by 0.03 eV on average and 0.10 at most with a thicker slab (9 holes, in PBEsol); by 0.01 eV on average and 0.08 at most with a finer k-mesh (15 holes, in PBEsol); by 0.03 eV on average and 0.13 at most with a cutoff of 600 eV and exact projectors (9 holes, in r²SCAN). Between our thin slabs of one compound, the distance of the substrate's own lines from each other varies by up to about 0.4 eV (0.7 in SrTiO₃). No shift of a surface species from a free molecule was checked against measurements, and such a one also has the error of the face's vacuum level. The lines are for this coverage, and include the field of the species in the other cells. In three PBEsol tests outside metals, a quarter of the coverage moved a line by 0.14 to 0.37 eV, or 14 to 27% of the species' change to the vacuum level. A line also depends on its structure: bonds 0.02 Å shorter moved one molecule's Hf 4f by 0.22 eV.", "substrate": {"about": "Its own lines are of a hole on one atom near the clean slab's middle, which is only 6 Å under its outermost atoms, moved by their initial-state shifts to the mean of that element's atoms there.", "binding_energy_eV": {"Si 2p3/2": {"r²SCAN": 103.64, "HSE06": 103.74, "PBEsol": 103.76}, "Ge 3d5/2": {"r²SCAN": 33.32, "HSE06": 33.42, "PBEsol": 33.37}}, "standard_deviation_of_those_atoms'_levels_in_r²SCAN_eV": {"Si": 0.15, "Ge": 0.1}, "electronic_permittivity_in_the_slab's_middle_in_r²SCAN": 12.4, "change_of_the_vacuum_level_from_the_clean_face's_in_r²SCAN_eV": 0.54}, "lines": [{"line": "F 1s", "atom": "F1", "which_is": "F, bonded to Si of the surface", "atoms_like_it_with_itself": 1, "bond_lengths_ang": {"surface Si": [1.63]}, "height_over_the_clean_face's_outermost_heavy_atom_ang": 0.2, "binding_energy_eV": {"r²SCAN": 690.2, "HSE06": 690.1, "PBEsol": 690.13}, "shifts": [{"from": "free SF6's F bonded to S", "eV": {"r²SCAN": -4.68, "HSE06": -4.79, "PBEsol": -4.66}, "initial-state_part_in_r²SCAN_eV": -2.15, "final-state_part_in_r²SCAN_eV": -2.53}], "in_r²SCAN": {"bader_charge_without_and_with_the_hole_e": [-0.87, -0.07], "species'_gain_of_bader_electrons_with_the_hole": 0.18, "correction_for_the_hole's_images_already_included_eV": 2.58}}, {"line": "F 1s", "atom": "F2", "which_is": "F, bonded to Si of the surface", "atoms_like_it_with_itself": 1, "bond_lengths_ang": {"surface Si": [1.65]}, "height_over_the_clean_face's_outermost_heavy_atom_ang": -1.9, "binding_energy_eV": {"r²SCAN": 690.19, "HSE06": 690.1, "PBEsol": 690.1}, "shifts": [{"from": "free SF6's F bonded to S", "eV": {"r²SCAN": -4.69, "HSE06": -4.79, "PBEsol": -4.7}, "initial-state_part_in_r²SCAN_eV": -1.76, "final-state_part_in_r²SCAN_eV": -2.93}], "in_r²SCAN": {"bader_charge_without_and_with_the_hole_e": [-0.9, -0.12], "species'_gain_of_bader_electrons_with_the_hole": 0.18, "correction_for_the_hole's_images_already_included_eV": 2.33}}, {"line": "S 2p3/2", "atom": "S3", "which_is": "S in F4S (which has no bond to the surface), bonded to 4 F", "atoms_like_it_with_itself": 1, "bond_lengths_ang": {"F": [1.56, 1.57, 1.64, 1.75]}, "height_over_the_clean_face's_outermost_heavy_atom_ang": 1.6, "doubt": "Its energy was slow to settle, probably as electrons drifted into a level that the hole pulls down. So every functional's value may include some or all of that transfer, and a measured line may be split, or lie higher. The hole draws much of an electron from the slab, although its species has no bond to the surface. That state may be weak in a spectrum, whose main line would then lie higher.", "binding_energy_eV": {"r²SCAN": 173.52, "HSE06": 174.19, "PBEsol": 173.25}, "shifts": [{"from": "free SF6's S bonded to 6 F", "eV": {"r²SCAN": -6.57, "HSE06": -6.2, "PBEsol": -6.32}, "initial-state_part_in_r²SCAN_eV": -3.5, "final-state_part_in_r²SCAN_eV": -3.07}], "in_r²SCAN": {"bader_charge_without_and_with_the_hole_e": [2.6, 1.98], "species'_gain_of_bader_electrons_with_the_hole": 0.7, "correction_for_the_hole's_images_already_included_eV": 2.55}}, {"line": "F 1s", "atom": "F4", "which_is": "F in F4S (which has no bond to the surface), bonded to S", "atoms_like_it_with_itself": 2, "bond_lengths_ang": {"S": [1.75]}, "hydrogen_bonds": ["accepted from O, 1.82 Å from the H"], "height_over_the_clean_face's_outermost_heavy_atom_ang": 0.3, "doubt": "Its energy was slow to settle, probably as electrons drifted into a level that the hole pulls down. So every functional's value may include some or all of that transfer, and a measured line may be split, or lie higher. ", "binding_energy_eV": {"r²SCAN": 690.01, "HSE06": 689.95, "PBEsol": 689.97}, "shifts": [{"from": "free SF6's F bonded to S", "eV": {"r²SCAN": -4.87, "HSE06": -4.94, "PBEsol": -4.82}, "initial-state_part_in_r²SCAN_eV": -2.15, "final-state_part_in_r²SCAN_eV": -2.72}], "in_r²SCAN": {"bader_charge_without_and_with_the_hole_e": [-0.67, 0.01], "species'_gain_of_bader_electrons_with_the_hole": 0.16, "range_of_the_like_atoms'_initial-state_shifts_from_this_one_eV": [0.0, 0.69], "correction_for_the_hole's_images_already_included_eV": 2.85}}, {"line": "F 1s", "atom": "F5", "which_is": "F in F4S (which has no bond to the surface), bonded to S", "atoms_like_it_with_itself": 2, "bond_lengths_ang": {"S": [1.57]}, "height_over_the_clean_face's_outermost_heavy_atom_ang": 2.2, "rerun": "So r²SCAN and HSE06 were run again from r²SCAN's own ground state, which stops sooner, with less of that transfer, and those are the values here. Where a transfer is real, the first value may be the better one. PBEsol's correction for the images takes the new dipole too. At first r²SCAN gave 692.55 eV.", "doubt": "Its energy was slow to settle, probably as electrons drifted into a level that the hole pulls down. So every functional's value may include some or all of that transfer, and a measured line may be split, or lie higher. ", "binding_energy_eV": {"r²SCAN": 692.86, "HSE06": 692.86, "PBEsol": 692.64}, "shifts": [{"from": "free SF6's F bonded to S", "eV": {"r²SCAN": -2.02, "HSE06": -2.03, "PBEsol": -2.15}, "initial-state_part_in_r²SCAN_eV": 0.11, "final-state_part_in_r²SCAN_eV": -2.13}], "in_r²SCAN": {"bader_charge_without_and_with_the_hole_e": [-0.67, 0.04], "species'_gain_of_bader_electrons_with_the_hole": 0.29, "correction_for_the_hole's_images_already_included_eV": 3.03}}, {"line": "Si 2p3/2", "atom": "Si6", "which_is": "surface Si bonded to 2 Si and Ge, and to F of the species", "atoms_like_it_with_itself": 1, "bond_lengths_ang": {"Si": [2.34, 2.36], "Ge": [2.38], "species F": [1.65]}, "height_over_the_clean_face's_outermost_heavy_atom_ang": -3.0, "binding_energy_eV": {"r²SCAN": 104.77, "HSE06": 104.88, "PBEsol": 104.78}, "shifts": [{"from": "the substrate's own line", "eV": {"r²SCAN": 1.14, "HSE06": 1.14, "PBEsol": 1.02}, "initial-state_part_in_r²SCAN_eV": 0.75, "final-state_part_in_r²SCAN_eV": 0.39}], "in_r²SCAN": {"bader_charge_without_and_with_the_hole_e": [0.81, -0.17], "correction_for_the_hole's_images_already_included_eV": 2.27}}, {"line": "Si 2p3/2", "atom": "Si7", "which_is": "surface Si bonded to O and 2 Ge, and to F of the species", "atoms_like_it_with_itself": 1, "bond_lengths_ang": {"O": [1.65], "Ge": [2.42, 2.45], "species F": [1.63]}, "height_over_the_clean_face's_outermost_heavy_atom_ang": -0.7, "binding_energy_eV": {"r²SCAN": 105.72, "HSE06": 105.81, "PBEsol": 105.65}, "shifts": [{"from": "the substrate's own line", "eV": {"r²SCAN": 2.08, "HSE06": 2.07, "PBEsol": 1.89}, "initial-state_part_in_r²SCAN_eV": 1.34, "final-state_part_in_r²SCAN_eV": 0.74}], "in_r²SCAN": {"bader_charge_without_and_with_the_hole_e": [1.78, 1.39], "correction_for_the_hole's_images_already_included_eV": 2.43}}], "agreement_of_the_functionals": {"shifts_whose_sign_they_agree_on": 7, "shifts_whose_sign_they_disagree_on": 0, "their_mean_span": "0.17 eV, or 4% of the shifts' mean size"}, "clean_face's_top_atoms'_binding_energies_in_r²SCAN_eV": ["Si bonded to O and 3 Ge, 1.5 Å deep: 104.56", "Si bonded to O, Si and 2 Ge, 1.6 Å deep: 104.53", "Si bonded to O, 2 Si and Ge, 1.6 Å deep: 104.51"], "structure": {"about": "In Å, with z along the outward normal. The atoms with lines are numbered, and the rest of the species and the slab's nearest atoms follow.", "cell_ang": [[11.067, 0.0, 0.0], [0.0, 11.067, 0.0], [0.0, 0.0, 24.0]], "atoms": ["F1 0.00 0.00 0.00", "F2 0.59 3.49 -2.14", "S3 -2.12 1.82 1.37", "F4 -2.94 2.65 0.06", "F5 -3.55 1.57 1.97", "Si6 1.61 4.24 -3.19", "Si7 0.42 1.26 -0.95", "F -1.47 1.17 2.72", "F -1.86 3.24 1.96", "O 0.30 2.42 0.21", "H 6.31 2.76 0.07", "H 0.39 3.33 -0.09", "Si 0.10 5.57 -4.38", "H 0.16 -2.32 0.36", "Si 2.80 2.70 -4.52", "Ge 3.38 5.01 -1.79", "Ge 2.51 0.27 -1.65", "Ge -1.22 1.14 -2.77", "O 5.37 2.85 -0.15", "H -2.74 -0.51 -0.34", "Ge -2.29 -0.80 -1.79", "O -0.13 -3.00 -0.26", "Si -0.47 -2.45 -1.78", "H 8.31 5.74 -0.34", "H 3.14 -0.30 -0.37", "H 2.86 5.40 -0.40", "Ge 1.40 -1.47 -2.95", "Ge 6.92 4.14 -2.94", "Si 5.07 3.25 -1.71"]}, "run_times": ["the ground state of a slab in VASP, in PBEsol and then r²SCAN, with its answer to a field (91 atoms): 846 s on 16 vCPUs (AMD EPYC).", "the ground state of a slab in VASP, in PBEsol and then r²SCAN and then HSE06 (91 atoms): 1,646 s on 16 vCPUs (AMD EPYC).", "a core hole of a slab in VASP, in PBEsol and then r²SCAN, 7 runs (91 atoms): 409 to 798 s each on 16 vCPUs (AMD EPYC, Intel Xeon).", "a core hole of a slab in VASP, in PBEsol and then r²SCAN and then HSE06, 7 runs (91 atoms): 876 to 1,748 s each on 16 vCPUs (AMD EPYC, Intel Xeon).", "a core hole of a slab in VASP, in r²SCAN (91 atoms): 834 s on 16 vCPUs (AMD EPYC).", "a core hole of a slab in VASP, in r²SCAN and then HSE06 (91 atoms): 2,067 s on 16 vCPUs (AMD EPYC)."]}